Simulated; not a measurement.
{"material": "amorphous Al₀.₇Ti₀.₃O₁.₂N₀.₃ on GaN", "family": "amorphous insulators on GaN and silicon carbide", "design": {"channel": "GaN", "host": "Al", "guest": "Ti", "share": 0.3, "nitrogen": 0.2}, "what": "one periodic stack of amorphous Al₀.₇Ti₀.₃O₁.₂N₀.₃ and GaN(0001), with two interfaces", "formula": "Al35Ga120Ti15H18N137O66", "method": "Quenched from the melt with the learned potential PET-MAD, and partly relaxed in r²SCAN with the channel's inner planes held. The barriers use this stack's line-up, HSE06 edges for the channel, and dielectric-dependent PBE0 edges for the vibrating glass. The channel is two mirrored halves, whose backs are capped with hydrogen and face each other across a gap.", "check_against_measurements": {"summary": "Barriers for holes were compared with 18 photoemission values from three groups, mostly of simple oxides on GaN. A change of insulator within one group's values was 0.63 eV off, against 1.03 eV for predicting no change, but among the metal oxides alone it was hardly better than predicting no change. Barriers for electrons failed the same check (1.6 eV off, no better than no change), and oxynitrides, the interface's own dipole and the other properties are unchecked.", "properties": {"barrier for holes": {"bar": "missed, with an error in a change of 0.63 eV, where 0.5 was allowed and predicting no change gives 1.03", "least_change_taken_as_resolved": "0.65 eV"}}, "failed": {"barrier for electrons": "an error in a change of 1.63 eV, against a bar of 0.50 and 1.60 for predicting no change"}}, "known_limit": "Against 12 measured cases on GaN and SiC, ten of this method's conduction edges were within about 0.8 eV, as often high as low. MgO's was about 3 eV too low, and that of an oxide of Al and Ti 1.5 eV too high. So a change in the barrier for electrons between insulators was no better than predicting none.", "caveats": ["By our own rule, a cell is partly crystallised if its cations' strongest Bragg peak is over half a perfect crystal's. Glassy ones have 0.15 to 0.4 of it, and some lie between.", "The hybrid's gaps of these glasses can miss those of real films by about 2 eV either way. Silica's is 9.9 eV against a measured 8.9 (Afanas'ev and Stesmans, 2000), and MgO's barriers on GaN are 2.3 eV for holes and 0.1 for electrons, against a measured 1.2 and 2.8 (Supardan and colleagues, 2019)."], "why_null": "On GaN, this method put the conduction edge about 3 eV too low for MgO, and 1.5 eV too high for an oxide of Al and Ti, so it gives no barrier for electrons for insulators like those.", "against_photoemission": "This very pair wasn't compared. In the check's Al₀.₆₄Ti₀.₃₆O₁.₆₈ on GaN, the insulator's conduction edge over the channel's valence edge is 1.55 eV above one group's measured value, and the barrier for holes is 0.66 eV above one group's measured value. Nitrogen moves the valence edge, and this design may miss by another amount.", "quench_ps": 14.1, "partly_crystallised": false, "strongest_bragg_peak_of_the_cations": 0.296, "barriers_ev": {"electrons": null, "holes": 0.695}, "r2scan_gap_at_one_k_point_ev": 1.524, "largest_force_left_ev_angstrom": 0.105, "structure_from_learned_potential": {"lattice_angstrom": [[9.567, 5.524, 0.0], [-9.567, 5.524, 0.0], [0.0, 0.0, 45.237]], "sites_fractional": [["Ga", 0.9938, 0.4961, 0.6208], ["Ga", 0.1617, 0.8306, 0.6194], ["Ga", 0.0033, 0.0049, 0.6215], ["Ga", 0.1659, 0.3316, 0.6197], ["Ga", 0.3293, 0.6624, 0.6197], ["Ga", 0.3391, 0.1687, 0.6209], ["Ga", 0.495, 0.501, 0.6196], ["Ga", 0.6683, 0.8361, 0.6172], ["Ga", 0.4995, 0.9971, 0.622], ["Ga", 0.667, 0.3328, 0.6231], ["Ga", 0.8327, 0.6703, 0.6192], ["Ga", 0.8341, 0.1661, 0.6189], ["N", 0.1616, 0.6636, 0.6063], ["N", 0.3325, 0.9959, 0.6072], ["N", 0.1717, 0.1677, 0.6064], ["N", 0.3263, 0.4976, 0.6045], ["N", 0.4962, 0.831, 0.6065], ["N", 0.5042, 0.3367, 0.6065], ["N", 0.6667, 0.668, 0.6049], ["N", 0.8372, 0.0025, 0.6051], ["N", 0.6646, 0.1646, 0.607], ["N", 0.8304, 0.5005, 0.6071], ["N", 0.9996, 0.8369, 0.6058], ["N", 0.9988, 0.3335, 0.6062], ["Ga", 0.1658, 0.6659, 0.5629], ["Ga", 0.3335, 0.9996, 0.5634], ["Ga", 0.1677, 0.1667, 0.5631], ["Ga", 0.3326, 0.4996, 0.5622], ["Ga", 0.4989, 0.8332, 0.5628], ["Ga", 0.5012, 0.334, 0.5634], ["Ga", 0.6665, 0.6662, 0.5623], ["Ga", 0.8347, 0.0006, 0.5623], ["Ga", 0.666, 0.1666, 0.5634], ["Ga", 0.8324, 0.4995, 0.5634], ["Ga", 0.9999, 0.8341, 0.5627], ["Ga", 0.0004, 0.3338, 0.5628], ["N", 0.0, 0.5, 0.5487], ["N", 0.1667, 0.8333, 0.5487], ["N", 0.0, 0.0, 0.5487], ["N", 0.1667, 0.3333, 0.5487], ["N", 0.3333, 0.6667, 0.5487], ["N", 0.3333, 0.1667, 0.5487], ["N", 0.5, 0.5, 0.5487], ["N", 0.6667, 0.8333, 0.5487], ["N", 0.5, 0.0, 0.5487], ["N", 0.6667, 0.3333, 0.5487], ["N", 0.8333, 0.6667, 0.5487], ["N", 0.8333, 0.1667, 0.5487], ["Ga", 0.0, 0.5, 0.5054], ["Ga", 0.1667, 0.8333, 0.5054], ["Ga", 0.0, 0.0, 0.5054], ["Ga", 0.1667, 0.3333, 0.5054], ["Ga", 0.3333, 0.6667, 0.5054], ["Ga", 0.3333, 0.1667, 0.5054], ["Ga", 0.5, 0.5, 0.5054], ["Ga", 0.6667, 0.8333, 0.5054], ["Ga", 0.5, 0.0, 0.5054], ["Ga", 0.6667, 0.3333, 0.5054], ["Ga", 0.8333, 0.6667, 0.5054], ["Ga", 0.8333, 0.1667, 0.5054], ["N", 0.1667, 0.6667, 0.4913], ["N", 0.3333, 1.0, 0.4913], ["N", 0.1667, 0.1667, 0.4913], ["N", 0.3333, 0.5, 0.4913], ["N", 0.5, 0.8333, 0.4913], ["N", 0.5, 0.3333, 0.4913], ["N", 0.6667, 0.6667, 0.4913], ["N", 0.8333, 1.0, 0.4913], ["N", 0.6667, 0.1667, 0.4913], ["N", 0.8333, 0.5, 0.4913], ["N", 0.0, 0.8333, 0.4913], ["N", 1.0, 0.3333, 0.4913], ["Ga", 0.1667, 0.6667, 0.448], ["Ga", 0.3333, 1.0, 0.448], ["Ga", 0.1667, 0.1667, 0.448], ["Ga", 0.3333, 0.5, 0.448], ["Ga", 0.5, 0.8333, 0.448], ["Ga", 0.5, 0.3333, 0.448], ["Ga", 0.6667, 0.6667, 0.448], ["Ga", 0.8333, 1.0, 0.448], ["Ga", 0.6667, 0.1667, 0.448], ["Ga", 0.8333, 0.5, 0.448], ["Ga", 0.0, 0.8333, 0.448], ["Ga", 1.0, 0.3333, 0.448], ["N", 0.0, 0.5, 0.4339], ["N", 0.1667, 0.8333, 0.4339], ["N", 0.0, 0.0, 0.4339], ["N", 0.1667, 0.3333, 0.4339], ["N", 0.3333, 0.6667, 0.4339], ["N", 0.3333, 0.1667, 0.4339], ["N", 0.5, 0.5, 0.4339], ["N", 0.6667, 0.8333, 0.4339], ["N", 0.5, 0.0, 0.4339], ["N", 0.6667, 0.3333, 0.4339], ["N", 0.8333, 0.6667, 0.4339], ["N", 0.8333, 0.1667, 0.4339], ["Ga", 0.0, 0.5, 0.3906], ["Ga", 0.1667, 0.8333, 0.3906], ["Ga", 0.0, 0.0, 0.3906], ["Ga", 0.1667, 0.3333, 0.3906], ["Ga", 0.3333, 0.6667, 0.3906], ["Ga", 0.3333, 0.1667, 0.3906], ["Ga", 0.5, 0.5, 0.3906], ["Ga", 0.6667, 0.8333, 0.3906], ["Ga", 0.5, 0.0, 0.3906], ["Ga", 0.6667, 0.3333, 0.3906], ["Ga", 0.8333, 0.6667, 0.3906], ["Ga", 0.8333, 0.1667, 0.3906], ["N", 0.1667, 0.6667, 0.3764], ["N", 0.3333, 1.0, 0.3764], ["N", 0.1667, 0.1667, 0.3764], ["N", 0.3333, 0.5, 0.3764], ["N", 0.5, 0.8333, 0.3764], ["N", 0.5, 0.3333, 0.3764], ["N", 0.6667, 0.6667, 0.3764], ["N", 0.8333, 1.0, 0.3764], ["N", 0.6667, 0.1667, 0.3764], ["N", 0.8333, 0.5, 0.3764], ["N", 0.0, 0.8333, 0.3764], ["N", 1.0, 0.3333, 0.3764], ["H", 0.3333, 1.0, 0.3539], ["H", 0.1667, 0.1667, 0.3539], ["H", 0.3333, 0.5, 0.3539], ["H", 0.5, 0.8333, 0.3539], ["H", 0.6667, 0.6667, 0.3539], ["H", 0.6667, 0.1667, 0.3539], ["H", 0.8333, 0.5, 0.3539], ["H", 0.0, 0.8333, 0.3539], ["H", 1.0, 0.3333, 0.3539], ["Ga", 0.0069, 0.5062, 0.9981], ["Ga", 0.1657, 0.8367, 0.0001], ["Ga", 0.0021, 0.0011, 0.0027], ["Ga", 0.1669, 0.3356, 0.0015], ["Ga", 0.3312, 0.6715, 0.0012], ["Ga", 0.3377, 0.1761, 0.9991], ["Ga", 0.4997, 0.5108, 0.9993], ["Ga", 0.6693, 0.8358, 0.0022], ["Ga", 0.5039, 0.0056, 0.0001], ["Ga", 0.6729, 0.3431, 0.9975], ["Ga", 0.834, 0.6664, 0.9978], ["Ga", 0.8399, 0.1774, 0.0008], ["N", 0.1676, 0.6741, 0.0154], ["N", 0.3357, 0.0062, 0.0122], ["N", 0.1689, 0.1686, 0.0146], ["N", 0.3303, 0.5038, 0.0148], ["N", 0.5028, 0.8379, 0.0146], ["N", 0.5055, 0.3435, 0.0125], ["N", 0.672, 0.6709, 0.0142], ["N", 0.8361, 0.0061, 0.0147], ["N", 0.6685, 0.1738, 0.0136], ["N", 0.8377, 0.5041, 0.0131], ["N", 0.9988, 0.8332, 0.0145], ["N", 0.0035, 0.3391, 0.0154], ["Ga", 0.1661, 0.6669, 0.0576], ["Ga", 0.3333, 0.0005, 0.0567], ["Ga", 0.1674, 0.1671, 0.0577], ["Ga", 0.3331, 0.5006, 0.0576], ["Ga", 0.5001, 0.8339, 0.0577], ["Ga", 0.5018, 0.3352, 0.0564], ["Ga", 0.6681, 0.6668, 0.0573], ["Ga", 0.8337, 0.0012, 0.0578], ["Ga", 0.6671, 0.1682, 0.057], ["Ga", 0.8343, 0.5005, 0.0564], ["Ga", 0.9993, 0.832, 0.0574], ["Ga", 0.0006, 0.3347, 0.0577], ["N", 0.0, 0.5, 0.0716], ["N", 0.1667, 0.8333, 0.0716], ["N", 0.0, 0.0, 0.0716], ["N", 0.1667, 0.3333, 0.0716], ["N", 0.3333, 0.6667, 0.0716], ["N", 0.3333, 0.1667, 0.0716], ["N", 0.5, 0.5, 0.0716], ["N", 0.6667, 0.8333, 0.0716], ["N", 0.5, 0.0, 0.0716], ["N", 0.6667, 0.3333, 0.0716], ["N", 0.8333, 0.6667, 0.0716], ["N", 0.8333, 0.1667, 0.0716], ["Ga", 0.0, 0.5, 0.1148], ["Ga", 0.1667, 0.8333, 0.1148], ["Ga", 0.0, 0.0, 0.1148], ["Ga", 0.1667, 0.3333, 0.1148], ["Ga", 0.3333, 0.6667, 0.1148], ["Ga", 0.3333, 0.1667, 0.1148], ["Ga", 0.5, 0.5, 0.1148], ["Ga", 0.6667, 0.8333, 0.1148], ["Ga", 0.5, 0.0, 0.1148], ["Ga", 0.6667, 0.3333, 0.1148], ["Ga", 0.8333, 0.6667, 0.1148], ["Ga", 0.8333, 0.1667, 0.1148], ["N", 0.1667, 0.6667, 0.129], ["N", 0.3333, 1.0, 0.129], ["N", 0.1667, 0.1667, 0.129], ["N", 0.3333, 0.5, 0.129], ["N", 0.5, 0.8333, 0.129], ["N", 0.5, 0.3333, 0.129], ["N", 0.6667, 0.6667, 0.129], ["N", 0.8333, 1.0, 0.129], ["N", 0.6667, 0.1667, 0.129], ["N", 0.8333, 0.5, 0.129], ["N", 0.0, 0.8333, 0.129], ["N", 1.0, 0.3333, 0.129], ["Ga", 0.1667, 0.6667, 0.1722], ["Ga", 0.3333, 1.0, 0.1722], ["Ga", 0.1667, 0.1667, 0.1722], ["Ga", 0.3333, 0.5, 0.1722], ["Ga", 0.5, 0.8333, 0.1722], ["Ga", 0.5, 0.3333, 0.1722], ["Ga", 0.6667, 0.6667, 0.1722], ["Ga", 0.8333, 1.0, 0.1722], ["Ga", 0.6667, 0.1667, 0.1722], ["Ga", 0.8333, 0.5, 0.1722], ["Ga", 0.0, 0.8333, 0.1722], ["Ga", 1.0, 0.3333, 0.1722], ["N", 0.0, 0.5, 0.1864], ["N", 0.1667, 0.8333, 0.1864], ["N", 0.0, 0.0, 0.1864], ["N", 0.1667, 0.3333, 0.1864], ["N", 0.3333, 0.6667, 0.1864], ["N", 0.3333, 0.1667, 0.1864], ["N", 0.5, 0.5, 0.1864], ["N", 0.6667, 0.8333, 0.1864], ["N", 0.5, 0.0, 0.1864], ["N", 0.6667, 0.3333, 0.1864], ["N", 0.8333, 0.6667, 0.1864], ["N", 0.8333, 0.1667, 0.1864], ["Ga", 0.0, 0.5, 0.2297], ["Ga", 0.1667, 0.8333, 0.2297], ["Ga", 0.0, 0.0, 0.2297], ["Ga", 0.1667, 0.3333, 0.2297], ["Ga", 0.3333, 0.6667, 0.2297], ["Ga", 0.3333, 0.1667, 0.2297], ["Ga", 0.5, 0.5, 0.2297], ["Ga", 0.6667, 0.8333, 0.2297], ["Ga", 0.5, 0.0, 0.2297], ["Ga", 0.6667, 0.3333, 0.2297], ["Ga", 0.8333, 0.6667, 0.2297], ["Ga", 0.8333, 0.1667, 0.2297], ["N", 0.1667, 0.6667, 0.2438], ["N", 0.3333, 1.0, 0.2438], ["N", 0.1667, 0.1667, 0.2438], ["N", 0.3333, 0.5, 0.2438], ["N", 0.5, 0.8333, 0.2438], ["N", 0.5, 0.3333, 0.2438], ["N", 0.6667, 0.6667, 0.2438], ["N", 0.8333, 1.0, 0.2438], ["N", 0.6667, 0.1667, 0.2438], ["N", 0.8333, 0.5, 0.2438], ["N", 0.0, 0.8333, 0.2438], ["N", 1.0, 0.3333, 0.2438], ["H", 0.3333, 1.0, 0.2664], ["H", 0.1667, 0.1667, 0.2664], ["H", 0.3333, 0.5, 0.2664], ["H", 0.5, 0.8333, 0.2664], ["H", 0.6667, 0.6667, 0.2664], ["H", 0.6667, 0.1667, 0.2664], ["H", 0.8333, 0.5, 0.2664], ["H", 0.0, 0.8333, 0.2664], ["H", 1.0, 0.3333, 0.2664], ["Al", 0.7366, 0.0093, 0.7996], ["Ti", 0.1723, 0.1843, 0.7559], ["Al", 0.8418, 0.0137, 0.95], ["O", 0.3396, 0.9122, 0.8111], ["N", 0.3805, 0.0062, 0.7093], ["O", 0.8355, 0.0104, 0.7076], ["O", 0.9805, 0.3315, 0.7062], ["O", 0.0562, 0.028, 0.8529], ["O", 0.0414, 0.0131, 0.7682], ["O", 0.5399, 0.0194, 0.9578], ["N", 0.8954, 0.545, 0.8922], ["N", 0.4866, 0.5442, 0.6585], ["N", 0.6735, 0.9898, 0.7627], ["Al", 0.0462, 0.0326, 0.8107], ["Al", 0.6912, 0.649, 0.77], ["Al", 0.872, 0.1865, 0.8945], ["Al", 0.2122, 0.7025, 0.7535], ["O", 0.5169, 0.1247, 0.7628], ["O", 0.1208, 0.2042, 0.7182], ["O", 0.5385, 0.5223, 0.8508], ["Ti", 0.6111, 0.6989, 0.8374], ["O", 0.117, 0.791, 0.6605], ["Al", 0.4856, 0.5614, 0.732], ["Ti", 0.0477, 0.72, 0.885], ["Al", 0.5033, 0.4186, 0.8838], ["O", 0.6743, 0.8737, 0.961], ["O", 0.9796, 0.8416, 0.9036], ["O", 0.3151, 0.5818, 0.8697], ["Al", 0.6686, 0.2765, 0.8098], ["O", 0.7489, 0.1673, 0.8126], ["O", 0.3372, 0.2113, 0.9593], ["O", 0.1508, 0.3094, 0.96], ["O", 0.5935, 0.8349, 0.8118], ["O", 0.6444, 0.6237, 0.7071], ["Al", 0.1717, 0.8489, 0.8257], ["Al", 0.843, 0.351, 0.6884], ["Ti", 0.3979, 0.8568, 0.7033], ["O", 0.1704, 0.3335, 0.6614], ["O", 0.6404, 0.5843, 0.9086], ["O", 0.7212, 0.6735, 0.8093], ["O", 0.3498, 0.4677, 0.8101], ["Al", 0.1718, 0.6874, 0.9441], ["N", 0.0526, 0.5141, 0.9586], ["O", 0.4819, 0.7401, 0.9162], ["O", 0.1745, 0.8463, 0.7597], ["O", 0.8517, 0.1576, 0.6604], ["Al", 0.4247, 0.9867, 0.8447], ["O", 0.464, 0.8895, 0.868], ["O", 0.6842, 0.8502, 0.6586], ["O", 0.6978, 0.1677, 0.7083], ["O", 0.8381, 0.6666, 0.9562], ["Al", 0.6764, 0.1483, 0.7486], ["Ti", 0.5115, 0.1639, 0.6858], ["O", 0.5745, 0.8609, 0.7089], ["N", 0.157, 0.3348, 0.7701], ["O", 0.9134, 0.0771, 0.8096], ["N", 0.0245, 0.0167, 0.6636], ["O", 0.8703, 0.0934, 0.8628], ["O", 0.3393, 0.7465, 0.9632], ["N", 0.315, 0.5045, 0.716], ["O", 0.7544, 0.3191, 0.7679], ["O", 0.1847, 0.1242, 0.9066], ["Al", 0.8929, 0.4804, 0.7538], ["O", 0.7996, 0.4526, 0.8239], ["O", 0.2841, 0.6408, 0.6611], ["N", 0.8846, 0.6329, 0.7714], ["O", 0.8269, 0.7059, 0.6604], ["O", 0.9824, 0.4951, 0.6629], ["Ti", 0.9039, 0.9496, 0.879], ["Al", 0.2231, 0.0993, 0.8706], ["Al", 0.1519, 0.4381, 0.8725], ["Ti", 0.2539, 0.263, 0.9331], ["O", 0.3936, 0.8461, 0.7482], ["O", 0.9992, 0.8271, 0.7142], ["Al", 0.3465, 0.9969, 0.7503], ["Ti", 0.017, 0.161, 0.6836], ["Ti", 0.8847, 0.6499, 0.812], ["O", 0.3231, 0.1597, 0.753], ["O", 0.5415, 0.2982, 0.7147], ["N", 0.0605, 0.4033, 0.8349], ["N", 0.0491, 0.3309, 0.9036], ["O", 0.4871, 0.5754, 0.9637], ["N", 0.0391, 0.6753, 0.8415], ["O", 0.9688, 0.9677, 0.9613], ["O", 0.7507, 0.8051, 0.8617], ["O", 0.5239, 0.9915, 0.6642], ["O", 0.8279, 0.4731, 0.716], ["Al", 0.5067, 0.2857, 0.7585], ["N", 0.1982, 0.7217, 0.9042], ["O", 0.701, 0.1527, 0.9073], ["Al", 0.981, 0.8265, 0.9436], ["Ti", 0.7016, 0.0059, 0.6823], ["N", 0.6092, 0.3448, 0.8963], ["Al", 0.3191, 0.4977, 0.6753], ["Al", 0.7141, 0.8901, 0.7365], ["O", 0.6924, 0.3377, 0.9559], ["Al", 0.9047, 0.2164, 0.8339], ["N", 0.5764, 0.4781, 0.7529], ["Al", 0.6563, 0.2324, 0.8776], ["Al", 0.9951, 0.8426, 0.6758], ["Al", 0.4875, 0.8058, 0.7768], ["Al", 0.0266, 0.3524, 0.9434], ["O", 0.1286, 0.818, 0.9586], ["O", 0.5534, 0.7045, 0.7576], ["O", 0.2547, 0.9659, 0.8582], ["O", 0.2074, 0.706, 0.7107], ["Al", 0.6885, 0.1807, 0.9453], ["O", 0.2235, 0.1782, 0.8083], ["O", 0.3817, 0.4213, 0.9112], ["Ti", 0.19, 0.4771, 0.7977], ["N", 0.0737, 0.5164, 0.7579], ["Ti", 0.7428, 0.4931, 0.9186], ["Ti", 0.993, 0.8308, 0.7529], ["Ti", 0.385, 0.3301, 0.8208], ["Al", 0.928, 0.4772, 0.8524], ["Al", 0.5093, 0.8473, 0.9476], ["O", 0.3998, 0.1718, 0.6588], ["O", 0.8303, 0.2951, 0.8639], ["Al", 0.6551, 0.6811, 0.6705], ["O", 0.5236, 0.3085, 0.8004], ["N", 0.8537, 0.1848, 0.9582], ["Al", 0.5041, 0.5937, 0.9264], ["O", 0.0277, 0.8591, 0.8093], ["O", 0.3061, 0.6664, 0.7857], ["O", 0.3577, 0.2707, 0.8608], ["O", 0.8063, 0.8114, 0.7529], ["O", 0.5584, 0.165, 0.8446], ["Al", 0.668, 0.4778, 0.7174], ["Ti", 0.1298, 0.4039, 0.7327], ["Al", 0.1328, 0.6474, 0.6755], ["O", 0.6943, 0.3139, 0.6636], ["O", 0.8618, 0.0215, 0.9121], ["Al", 0.3612, 0.7384, 0.8876]]}, "structure_after_r2scan": {"lattice_angstrom": [[9.567, 5.524, 0.0], [-9.567, 5.524, 0.0], [0.0, 0.0, 45.237]], "sites_fractional": [["Ga", 0.9932, 0.4936, 0.6211], ["Ga", 0.1612, 0.8283, 0.6195], ["Ga", 0.0026, 0.0024, 0.6214], ["Ga", 0.1651, 0.3293, 0.6198], ["Ga", 0.3291, 0.6605, 0.62], ["Ga", 0.3386, 0.166, 0.6211], ["Ga", 0.4938, 0.4986, 0.6198], ["Ga", 0.6677, 0.8337, 0.6175], ["Ga", 0.4999, 0.9954, 0.6218], ["Ga", 0.6669, 0.3297, 0.6232], ["Ga", 0.8317, 0.6679, 0.6192], ["Ga", 0.8332, 0.1632, 0.6191], ["N", 0.1613, 0.6614, 0.6064], ["N", 0.3322, 0.9936, 0.6072], ["N", 0.1715, 0.166, 0.6064], ["N", 0.3254, 0.4958, 0.6046], ["N", 0.4959, 0.8287, 0.6065], ["N", 0.504, 0.3342, 0.6067], ["N", 0.6659, 0.6658, 0.6049], ["N", 0.8364, 0.0001, 0.6051], ["N", 0.6647, 0.1628, 0.6068], ["N", 0.8301, 0.4983, 0.6072], ["N", 0.9992, 0.8342, 0.6057], ["N", 0.998, 0.3312, 0.6063], ["Ga", 0.1658, 0.6657, 0.5631], ["Ga", 0.3334, 0.9993, 0.5634], ["Ga", 0.1677, 0.1667, 0.5632], ["Ga", 0.3322, 0.4995, 0.5624], ["Ga", 0.4988, 0.8328, 0.563], ["Ga", 0.5012, 0.3338, 0.5636], ["Ga", 0.6665, 0.6661, 0.5624], ["Ga", 0.8346, 0.0004, 0.5624], ["Ga", 0.6661, 0.1664, 0.5634], ["Ga", 0.8324, 0.4993, 0.5635], ["Ga", 0.9998, 0.834, 0.5628], ["Ga", 0.0003, 0.3335, 0.563], ["N", 0.0, 0.5, 0.5487], ["N", 0.1667, 0.8333, 0.5487], ["N", 0.0, 0.0, 0.5487], ["N", 0.1667, 0.3333, 0.5487], ["N", 0.3333, 0.6667, 0.5487], ["N", 0.3333, 0.1667, 0.5487], ["N", 0.5, 0.5, 0.5487], ["N", 0.6667, 0.8333, 0.5487], ["N", 0.5, 0.0, 0.5487], ["N", 0.6667, 0.3333, 0.5487], ["N", 0.8333, 0.6667, 0.5487], ["N", 0.8333, 0.1667, 0.5487], ["Ga", 0.0, 0.5, 0.5054], ["Ga", 0.1667, 0.8333, 0.5054], ["Ga", 0.0, 0.0, 0.5054], ["Ga", 0.1667, 0.3333, 0.5054], ["Ga", 0.3333, 0.6667, 0.5054], ["Ga", 0.3333, 0.1667, 0.5054], ["Ga", 0.5, 0.5, 0.5054], ["Ga", 0.6667, 0.8333, 0.5054], ["Ga", 0.5, 0.0, 0.5054], ["Ga", 0.6667, 0.3333, 0.5054], ["Ga", 0.8333, 0.6667, 0.5054], ["Ga", 0.8333, 0.1667, 0.5054], ["N", 0.1667, 0.6667, 0.4913], ["N", 0.3333, 1.0, 0.4913], ["N", 0.1667, 0.1667, 0.4913], ["N", 0.3333, 0.5, 0.4913], ["N", 0.5, 0.8333, 0.4913], ["N", 0.5, 0.3333, 0.4913], ["N", 0.6667, 0.6667, 0.4913], ["N", 0.8333, 1.0, 0.4913], ["N", 0.6667, 0.1667, 0.4913], ["N", 0.8333, 0.5, 0.4913], ["N", 0.0, 0.8333, 0.4913], ["N", 1.0, 0.3333, 0.4913], ["Ga", 0.1667, 0.6667, 0.448], ["Ga", 0.3333, 1.0, 0.448], ["Ga", 0.1667, 0.1667, 0.448], ["Ga", 0.3333, 0.5, 0.448], ["Ga", 0.5, 0.8333, 0.448], ["Ga", 0.5, 0.3333, 0.448], ["Ga", 0.6667, 0.6667, 0.448], ["Ga", 0.8333, 1.0, 0.448], ["Ga", 0.6667, 0.1667, 0.448], ["Ga", 0.8333, 0.5, 0.448], ["Ga", 0.0, 0.8333, 0.448], ["Ga", 1.0, 0.3333, 0.448], ["N", 0.0, 0.5, 0.4339], ["N", 0.1667, 0.8333, 0.4339], ["N", 0.0, 0.0, 0.4339], ["N", 0.1667, 0.3333, 0.4339], ["N", 0.3333, 0.6667, 0.4339], ["N", 0.3333, 0.1667, 0.4339], ["N", 0.5, 0.5, 0.4339], ["N", 0.6667, 0.8333, 0.4339], ["N", 0.5, 0.0, 0.4339], ["N", 0.6667, 0.3333, 0.4339], ["N", 0.8333, 0.6667, 0.4339], ["N", 0.8333, 0.1667, 0.4339], ["Ga", 0.0, 0.5, 0.3906], ["Ga", 0.1667, 0.8333, 0.3906], ["Ga", 0.0, 0.0, 0.3906], ["Ga", 0.1667, 0.3333, 0.3906], ["Ga", 0.3333, 0.6667, 0.3906], ["Ga", 0.3333, 0.1667, 0.3906], ["Ga", 0.5, 0.5, 0.3906], ["Ga", 0.6667, 0.8333, 0.3906], ["Ga", 0.5, 0.0, 0.3906], ["Ga", 0.6667, 0.3333, 0.3906], ["Ga", 0.8333, 0.6667, 0.3906], ["Ga", 0.8333, 0.1667, 0.3906], ["N", 0.1667, 0.6667, 0.3764], ["N", 0.3333, 1.0, 0.3764], ["N", 0.1667, 0.1667, 0.3764], ["N", 0.3333, 0.5, 0.3764], ["N", 0.5, 0.8333, 0.3764], ["N", 0.5, 0.3333, 0.3764], ["N", 0.6667, 0.6667, 0.3764], ["N", 0.8333, 1.0, 0.3764], ["N", 0.6667, 0.1667, 0.3764], ["N", 0.8333, 0.5, 0.3764], ["N", 0.0, 0.8333, 0.3764], ["N", 1.0, 0.3333, 0.3764], ["H", 0.3333, 1.0, 0.3539], ["H", 0.1667, 0.1667, 0.3539], ["H", 0.3333, 0.5, 0.3539], ["H", 0.5, 0.8333, 0.3539], ["H", 0.6667, 0.6667, 0.3539], ["H", 0.6667, 0.1667, 0.3539], ["H", 0.8333, 0.5, 0.3539], ["H", 0.0, 0.8333, 0.3539], ["H", 1.0, 0.3333, 0.3539], ["Ga", 0.0064, 0.5031, 0.9979], ["Ga", 0.1648, 0.8339, 0.9999], ["Ga", 0.0019, 0.9985, 0.0026], ["Ga", 0.1668, 0.3333, 0.0012], ["Ga", 0.3304, 0.6689, 0.0012], ["Ga", 0.3374, 0.1743, 0.9991], ["Ga", 0.4997, 0.5087, 0.9993], ["Ga", 0.6687, 0.8337, 0.0022], ["Ga", 0.503, 0.003, 0.9999], ["Ga", 0.6727, 0.3404, 0.9974], ["Ga", 0.8329, 0.6637, 0.9978], ["Ga", 0.8398, 0.175, 0.0006], ["N", 0.1671, 0.6718, 0.0152], ["N", 0.3351, 0.0039, 0.0121], ["N", 0.1686, 0.1665, 0.0145], ["N", 0.3303, 0.5018, 0.0147], ["N", 0.5022, 0.836, 0.0146], ["N", 0.5056, 0.3414, 0.0124], ["N", 0.6715, 0.6692, 0.0143], ["N", 0.8361, 0.0039, 0.0146], ["N", 0.6681, 0.1714, 0.0134], ["N", 0.8372, 0.5016, 0.013], ["N", 0.9985, 0.831, 0.0146], ["N", 0.0034, 0.3367, 0.0153], ["Ga", 0.1659, 0.6667, 0.0575], ["Ga", 0.3332, 0.0003, 0.0566], ["Ga", 0.1672, 0.167, 0.0576], ["Ga", 0.3328, 0.5003, 0.0575], ["Ga", 0.5, 0.8337, 0.0576], ["Ga", 0.5018, 0.335, 0.0564], ["Ga", 0.668, 0.6666, 0.0572], ["Ga", 0.8337, 0.0011, 0.0577], ["Ga", 0.6671, 0.168, 0.0569], ["Ga", 0.8342, 0.5002, 0.0563], ["Ga", 0.9992, 0.8317, 0.0574], ["Ga", 0.0006, 0.3345, 0.0576], ["N", 0.0, 0.5, 0.0716], ["N", 0.1667, 0.8333, 0.0716], ["N", 0.0, 0.0, 0.0716], ["N", 0.1667, 0.3333, 0.0716], ["N", 0.3333, 0.6667, 0.0716], ["N", 0.3333, 0.1667, 0.0716], ["N", 0.5, 0.5, 0.0716], ["N", 0.6667, 0.8333, 0.0716], ["N", 0.5, 0.0, 0.0716], ["N", 0.6667, 0.3333, 0.0716], ["N", 0.8333, 0.6667, 0.0716], ["N", 0.8333, 0.1667, 0.0716], ["Ga", 0.0, 0.5, 0.1148], ["Ga", 0.1667, 0.8333, 0.1148], ["Ga", 0.0, 0.0, 0.1148], ["Ga", 0.1667, 0.3333, 0.1148], ["Ga", 0.3333, 0.6667, 0.1148], ["Ga", 0.3333, 0.1667, 0.1148], ["Ga", 0.5, 0.5, 0.1148], ["Ga", 0.6667, 0.8333, 0.1148], ["Ga", 0.5, 0.0, 0.1148], ["Ga", 0.6667, 0.3333, 0.1148], ["Ga", 0.8333, 0.6667, 0.1148], ["Ga", 0.8333, 0.1667, 0.1148], ["N", 0.1667, 0.6667, 0.129], ["N", 0.3333, 1.0, 0.129], ["N", 0.1667, 0.1667, 0.129], ["N", 0.3333, 0.5, 0.129], ["N", 0.5, 0.8333, 0.129], ["N", 0.5, 0.3333, 0.129], ["N", 0.6667, 0.6667, 0.129], ["N", 0.8333, 1.0, 0.129], ["N", 0.6667, 0.1667, 0.129], ["N", 0.8333, 0.5, 0.129], ["N", 0.0, 0.8333, 0.129], ["N", 1.0, 0.3333, 0.129], ["Ga", 0.1667, 0.6667, 0.1722], ["Ga", 0.3333, 1.0, 0.1722], ["Ga", 0.1667, 0.1667, 0.1722], ["Ga", 0.3333, 0.5, 0.1722], ["Ga", 0.5, 0.8333, 0.1722], ["Ga", 0.5, 0.3333, 0.1722], ["Ga", 0.6667, 0.6667, 0.1722], ["Ga", 0.8333, 1.0, 0.1722], ["Ga", 0.6667, 0.1667, 0.1722], ["Ga", 0.8333, 0.5, 0.1722], ["Ga", 0.0, 0.8333, 0.1722], ["Ga", 1.0, 0.3333, 0.1722], ["N", 0.0, 0.5, 0.1864], ["N", 0.1667, 0.8333, 0.1864], ["N", 0.0, 0.0, 0.1864], ["N", 0.1667, 0.3333, 0.1864], ["N", 0.3333, 0.6667, 0.1864], ["N", 0.3333, 0.1667, 0.1864], ["N", 0.5, 0.5, 0.1864], ["N", 0.6667, 0.8333, 0.1864], ["N", 0.5, 0.0, 0.1864], ["N", 0.6667, 0.3333, 0.1864], ["N", 0.8333, 0.6667, 0.1864], ["N", 0.8333, 0.1667, 0.1864], ["Ga", 0.0, 0.5, 0.2297], ["Ga", 0.1667, 0.8333, 0.2297], ["Ga", 0.0, 0.0, 0.2297], ["Ga", 0.1667, 0.3333, 0.2297], ["Ga", 0.3333, 0.6667, 0.2297], ["Ga", 0.3333, 0.1667, 0.2297], ["Ga", 0.5, 0.5, 0.2297], ["Ga", 0.6667, 0.8333, 0.2297], ["Ga", 0.5, 0.0, 0.2297], ["Ga", 0.6667, 0.3333, 0.2297], ["Ga", 0.8333, 0.6667, 0.2297], ["Ga", 0.8333, 0.1667, 0.2297], ["N", 0.1667, 0.6667, 0.2438], ["N", 0.3333, 1.0, 0.2438], ["N", 0.1667, 0.1667, 0.2438], ["N", 0.3333, 0.5, 0.2438], ["N", 0.5, 0.8333, 0.2438], ["N", 0.5, 0.3333, 0.2438], ["N", 0.6667, 0.6667, 0.2438], ["N", 0.8333, 1.0, 0.2438], ["N", 0.6667, 0.1667, 0.2438], ["N", 0.8333, 0.5, 0.2438], ["N", 0.0, 0.8333, 0.2438], ["N", 1.0, 0.3333, 0.2438], ["H", 0.3333, 1.0, 0.2664], ["H", 0.1667, 0.1667, 0.2664], ["H", 0.3333, 0.5, 0.2664], ["H", 0.5, 0.8333, 0.2664], ["H", 0.6667, 0.6667, 0.2664], ["H", 0.6667, 0.1667, 0.2664], ["H", 0.8333, 0.5, 0.2664], ["H", 0.0, 0.8333, 0.2664], ["H", 1.0, 0.3333, 0.2664], ["Al", 0.7341, 0.0001, 0.7996], ["Ti", 0.1693, 0.1746, 0.7556], ["Al", 0.8404, 0.0078, 0.9498], ["O", 0.336, 0.9025, 0.8112], ["N", 0.381, 0.9947, 0.709], ["O", 0.8359, 0.006, 0.7078], ["O", 0.9776, 0.3221, 0.7062], ["O", 0.0534, 0.0189, 0.853], ["O", 0.0396, 0.0036, 0.7681], ["O", 0.5386, 0.0134, 0.9577], ["N", 0.8917, 0.5352, 0.8925], ["N", 0.4836, 0.541, 0.6585], ["N", 0.6716, 0.9806, 0.7626], ["Al", 0.0439, 0.023, 0.8108], ["Al", 0.6867, 0.6401, 0.7698], ["Al", 0.8694, 0.1788, 0.8941], ["Al", 0.2098, 0.6933, 0.754], ["O", 0.5136, 0.1139, 0.7626], ["O", 0.1213, 0.1946, 0.7178], ["O", 0.5346, 0.5112, 0.8502], ["Ti", 0.6097, 0.6894, 0.8371], ["O", 0.1141, 0.7859, 0.6604], ["Al", 0.4818, 0.5514, 0.7321], ["Ti", 0.0435, 0.7101, 0.8852], ["Al", 0.4988, 0.41, 0.8836], ["O", 0.6729, 0.8688, 0.9609], ["O", 0.9765, 0.8323, 0.9037], ["O", 0.3122, 0.5728, 0.8698], ["Al", 0.6663, 0.2675, 0.8098], ["O", 0.7471, 0.1589, 0.8123], ["O", 0.3362, 0.2053, 0.9592], ["O", 0.1502, 0.3051, 0.96], ["O", 0.5916, 0.8253, 0.8118], ["O", 0.6409, 0.6142, 0.7071], ["Al", 0.1687, 0.8388, 0.826], ["Al", 0.8407, 0.3436, 0.6886], ["Ti", 0.3949, 0.8429, 0.7043], ["O", 0.1679, 0.3293, 0.6614], ["O", 0.636, 0.5747, 0.9081], ["O", 0.7178, 0.6625, 0.8088], ["O", 0.3465, 0.4568, 0.8096], ["Al", 0.1697, 0.6816, 0.9441], ["N", 0.0507, 0.5084, 0.9583], ["O", 0.4791, 0.7323, 0.9162], ["O", 0.1726, 0.838, 0.7596], ["O", 0.8503, 0.153, 0.6604], ["Al", 0.4217, 0.9784, 0.8447], ["O", 0.4599, 0.8811, 0.868], ["O", 0.6834, 0.8458, 0.6586], ["O", 0.6964, 0.1601, 0.7083], ["O", 0.8361, 0.6626, 0.9565], ["Al", 0.6734, 0.139, 0.7486], ["Ti", 0.5093, 0.1557, 0.6855], ["O", 0.5751, 0.8523, 0.7086], ["N", 0.1484, 0.3226, 0.7699], ["O", 0.9108, 0.067, 0.8095], ["N", 0.0226, 0.0115, 0.6634], ["O", 0.867, 0.0843, 0.8626], ["O", 0.3377, 0.7405, 0.9629], ["N", 0.3118, 0.4983, 0.7163], ["O", 0.7504, 0.3103, 0.7678], ["O", 0.1817, 0.1144, 0.9069], ["Al", 0.8894, 0.4716, 0.7539], ["O", 0.7977, 0.4446, 0.8238], ["O", 0.2822, 0.638, 0.6615], ["N", 0.8834, 0.6247, 0.7713], ["O", 0.8247, 0.7018, 0.6603], ["O", 0.9808, 0.4895, 0.6631], ["Ti", 0.901, 0.9422, 0.8789], ["Al", 0.2196, 0.0903, 0.8708], ["Al", 0.1509, 0.4273, 0.8723], ["Ti", 0.2507, 0.2548, 0.9331], ["O", 0.3919, 0.8357, 0.7481], ["O", 0.9967, 0.8184, 0.714], ["Al", 0.3433, 0.9883, 0.7502], ["Ti", 0.0161, 0.1543, 0.6838], ["Ti", 0.8818, 0.6401, 0.8122], ["O", 0.3209, 0.1501, 0.7527], ["O", 0.5394, 0.2879, 0.7147], ["N", 0.0592, 0.3933, 0.8347], ["N", 0.0466, 0.3222, 0.9033], ["O", 0.4868, 0.5682, 0.9633], ["N", 0.0365, 0.6652, 0.8417], ["O", 0.9681, 0.9632, 0.9612], ["O", 0.7496, 0.7946, 0.8614], ["O", 0.5284, 0.9914, 0.6635], ["O", 0.8245, 0.4645, 0.716], ["Al", 0.5048, 0.2759, 0.7586], ["N", 0.1951, 0.7144, 0.9042], ["O", 0.699, 0.1451, 0.9072], ["Al", 0.979, 0.8208, 0.9435], ["Ti", 0.7003, 0.002, 0.6826], ["N", 0.6044, 0.3349, 0.8962], ["Al", 0.3162, 0.4925, 0.6756], ["Al", 0.7153, 0.8842, 0.7363], ["O", 0.6914, 0.3316, 0.9557], ["Al", 0.9026, 0.2073, 0.8335], ["N", 0.5724, 0.4678, 0.7528], ["Al", 0.6537, 0.2233, 0.8774], ["Al", 0.9924, 0.8374, 0.6759], ["Al", 0.4856, 0.7954, 0.7769], ["Al", 0.0259, 0.3469, 0.9429], ["O", 0.1259, 0.8116, 0.9586], ["O", 0.5503, 0.6936, 0.7578], ["O", 0.252, 0.9581, 0.8581], ["O", 0.2013, 0.6963, 0.7112], ["Al", 0.6872, 0.1745, 0.9451], ["O", 0.2206, 0.1684, 0.8081], ["O", 0.3775, 0.4128, 0.911], ["Ti", 0.1883, 0.4663, 0.7978], ["N", 0.0704, 0.5076, 0.7579], ["Ti", 0.7367, 0.4822, 0.9183], ["Ti", 0.9898, 0.8205, 0.7529], ["Ti", 0.3826, 0.32, 0.8208], ["Al", 0.9271, 0.4679, 0.8521], ["Al", 0.5075, 0.8407, 0.9474], ["O", 0.3963, 0.1655, 0.6591], ["O", 0.8277, 0.2866, 0.8637], ["Al", 0.653, 0.6766, 0.6709], ["O", 0.5211, 0.2989, 0.8002], ["N", 0.8531, 0.1795, 0.958], ["Al", 0.5005, 0.5852, 0.9261], ["O", 0.024, 0.849, 0.8096], ["O", 0.3038, 0.656, 0.7856], ["O", 0.3533, 0.2613, 0.8608], ["O", 0.8038, 0.802, 0.7527], ["O", 0.556, 0.1566, 0.8443], ["Al", 0.6638, 0.468, 0.7174], ["Ti", 0.1257, 0.3979, 0.7329], ["Al", 0.1295, 0.643, 0.6758], ["O", 0.6928, 0.3073, 0.6635], ["O", 0.8578, 0.0129, 0.9119], ["Al", 0.3577, 0.7297, 0.8875]]}, "definitions": "The barrier for holes is the channel's valence edge less the insulator's, and that for electrons is the insulator's conduction edge less the channel's. By our own rule, the glass's valence edge passes over one filled level for every 20 anions, which in oxides usually puts it 0.2 to 0.7 eV under the highest, and with nitrogen can put it further. Its conduction edge passes over up to as many empty levels that are spread over fewer than ten atoms.", "run_times": ["r²SCAN and HSE06 on the channel's crystal (4 atoms): 11 s on 16 vCPUs (Intel Xeon).", "melt, quench and vibrations of the glass with PET-MAD, 6 runs (125 atoms): 2,879 to 2,995 s each on 4 vCPUs (AMD EPYC).", "r²SCAN relaxation of the glass in the DFT code, 6 runs (125 atoms): 216 to 622 s each on 16 vCPUs (Intel Xeon).", "levels of the glass in the DFT code, once with HSE06 and twice with dielectric-dependent PBE0, 6 runs (125 atoms): 297 to 568 s each on 16 vCPUs (Intel Xeon).", "melt and quench of the insulator on the channel with PET-MAD, 10 runs (301 atoms): 1,548 to 1,839 s each on 16 vCPUs (AMD EPYC).", "r²SCAN relaxation of the stack in the DFT code, 10 runs (391 atoms): 313 to 808 s each on 16 vCPUs (Intel Xeon)."]}